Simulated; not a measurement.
{"formula": "Mo10Si5P", "space_group": "I422", "property": "plasma frequency and Fermi velocity", "method": {"name": "r²SCAN", "program": "The DFT code and BoltzTraP2 26.3.1", "known_error": "In our tests on 28 metals, its plasma frequencies missed the measured ones by 13% in the median and were mostly too high, most of all in the magnets Fe and FeSn, at 1.7 and 2.6 times the measured."}, "notes": ["BoltzTraP2 interpolated the bands from 692 irreducible k-points. The sums over the Fermi surface are at 300 K, without spin–orbit coupling. The plasma frequency is Drude's, unscreened. All electrons are taken to have one mean free path λ, which isn't calculated. Correlations that make electrons heavier are left out."], "values": {"plasma_frequency_eV": 3.48, "rms_fermi_velocity_1e5_m_per_s": 3.21, "resistivity_times_mean_free_path_1e-16_ohm_m2": 13.9, "lowest_plasma_frequency_eV": 3.46, "highest_plasma_frequency_eV": 3.53, "resistivity_times_mean_free_path_along_best_axis_1e-16_ohm_m2": 13.1, "resistivity_times_mean_free_path_along_worst_axis_1e-16_ohm_m2": 14.3}, "structure": {"cell": {"a": 9.617, "c": 4.886}, "sites": [["Mo", "4c", 0, 0.5, 0], ["Mo", "16k", 0.0764, 0.2223, 0.2524], ["Si", "2a", 0, 0, 0], ["Si", "8j", 0.1671, 0.6671, 0.25], ["P", "2b", 0, 0, 0.5]], "relaxed_in": "r²SCAN", "starting_structure": "a calculated one from the Materials Project"}, "ground_state": {"method": "r²SCAN", "program": "dft", "energy_above_hull_meV_per_atom": 44, "magnetic_order": "none"}, "notes_on_the_results": {"notes": ["The plasma frequency is 3.46 eV in the ab plane and 3.53 along c, with a root mean square of 3.48. On their own k-mesh, these sums have 0.63 states per eV and atom at the Fermi level.", "The resistivity times λ is 14.3 × 10⁻¹⁶ Ω m² in the ab plane and 13.1 along c, with a harmonic mean of 13.9."]}, "run_times": {"this_property": ["r²SCAN single point with band energies, 7 runs (16 atoms, 192 k-points): from 12 s (bands at 42 k-points) to 48 s (bands at 692 k-points) on 16 vCPUs (AMD EPYC), summing to 3.8 min.", "BoltzTraP2, band interpolation and Boltzmann transport, 4 runs (16 atoms, 10 bands): from 3 s (42 irreducible k-points) to 8 s (692 irreducible k-points) on 4 vCPUs (AMD EPYC), summing to 19 s.", "Together these used 62 vCPU-minutes."]}}